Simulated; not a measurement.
{"series": "Knocking Si, kicked with any ligands of its own, off bare Si(100), with buckled dimers (p(2×2)), along the normal, after a modification (8 in the cell, or 6.8 per nm²)", "what_changes": "the modifier, and with it the site", "about": "These values are gathered from the members' own records, and the series may have further members that aren't given here. A pair of members is compared in the methods that have both. The methods disagree on it if two put it in opposite orders, each by more than any stated margin, and it's otherwise too close to tell if one is within that margin. Signs are counted likewise. A percentage is null where the mean size is within the margin. Agreement between methods doesn't show that they're right.", "quantities": [{"quantity": "the least kick that takes it off, in eV", "methods_and_checks": ["Molecular dynamics in r²SCAN in VASP, on few k-points, with each threshold found to within 3%. Where surfaces are compared, each has one site, chosen for its few bonds to the host, and beside a foreign atom if any is. It needn't be the easiest site. A group's atoms all get the same velocity, and the threshold for a recoil of just one of them could be quite different. A sample was searched again in other functionals. Three thresholds in r²SCAN were checked against electron-beam damage. A threshold's largest part is the energy to free an atom, which was checked by 24 elements' cohesive energies, without zero-point or spin–orbit terms. In r²SCAN those are a mean of 0.36 eV (6%) off, and the differences between elements 0.51 eV (25%), of which 94% have the right sign. The three thresholds meet the marks that were set beforehand, but those differences miss theirs, of 20%, so a comparison between elemental solids is rough."], "members": [{"member": "added Br: SiBr from atom 40, with 3 bonds to Si", "note": "A weaker kick tears the group apart, so this doesn't show how strongly its leading atom is held. Its own record lists doubts.", "r²SCAN": 16.1}, {"member": "added Cl: SiCl from atom 64, with 3 bonds to Si", "r²SCAN": 9.3}, {"member": "added F: SiF from atom 40, with 3 bonds to Si", "r²SCAN": 8.17}, {"member": "added H: SiH from atom 64, with 3 bonds to Si", "r²SCAN": 9.38}, {"member": "added HBr: SiHBr₂ from atom 50, with 1 bond to Si", "r²SCAN": 3.47}, {"member": "added HCl: SiCl₃ from atom 49, with 1 bond to Si", "r²SCAN": 4.29}, {"member": "added HF: SiF₃ from atom 48, with 1 bond to Si", "r²SCAN": 4.66}]}, {"quantity": "the frozen removal energy, in eV", "methods_and_checks": ["In VASP, on few k-points. The energy to take the kicked atoms far away with every atom frozen, theirs and the slab's, as single points on the r²SCAN structure. The slab and the free atoms are each neutral, and each the lowest that a few starting spins led to. The other methods start from r²SCAN's electronic states, and only rVV10 has long-range dispersion. Nothing relaxes, so it's more than a desorption energy. It can't be measured."], "members": [{"member": "added Br: SiBr from atom 40, with 3 bonds to Si", "note": "Its own record lists doubts.", "r²SCAN": 6.22, "r²SCAN+rVV10": 6.52, "PBEsol": 6.11, "RPBE": 5.21, "HSE06": 6.19}, {"member": "added Cl: SiCl from atom 64, with 3 bonds to Si", "r²SCAN": 6.24, "r²SCAN+rVV10": 6.5, "PBEsol": 6.16, "RPBE": 5.38, "HSE06": 6.27}, {"member": "added F: SiF from atom 40, with 3 bonds to Si", "r²SCAN": 6.28, "r²SCAN+rVV10": 6.45, "PBEsol": 6.13, "RPBE": 5.46, "HSE06": 6.42}, {"member": "added H: SiH from atom 64, with 3 bonds to Si", "r²SCAN": 7.1, "r²SCAN+rVV10": 7.25, "PBEsol": 7.16, "RPBE": 6.42, "HSE06": 7.18}, {"member": "added HBr: SiHBr₂ from atom 50, with 1 bond to Si", "r²SCAN": 2.68, "r²SCAN+rVV10": 3.07, "PBEsol": 2.8, "RPBE": 1.93, "HSE06": 2.56}, {"member": "added HCl: SiCl₃ from atom 49, with 1 bond to Si", "r²SCAN": 2.89, "r²SCAN+rVV10": 3.24, "PBEsol": 2.99, "RPBE": 2.37, "HSE06": 2.83}, {"member": "added HF: SiF₃ from atom 48, with 1 bond to Si", "r²SCAN": 3.1, "r²SCAN+rVV10": 3.26, "PBEsol": 3.19, "RPBE": 2.79, "HSE06": 3.12}], "agreement": {"margin": 0.1, "all methods": {"on_each_member's_sign": {"agree": 7, "disagree": 0}, "on_each_pair's_order": {"agree": 17, "disagree": 0, "too_close_to_tell": 4}}, "r²SCAN+rVV10 against r²SCAN": {"on_each_member's_sign": {"agree": 7, "disagree": 0}, "on_each_pair's_order": {"agree": 17, "disagree": 0, "too_close_to_tell": 4}, "mean_difference": 0.254, "mean_absolute_difference_as_percent_of_the_mean_size": 5.2, "mean_absolute_difference_in_changes_between_members_as_percent_of_their_mean_size": 5.3}, "PBEsol against r²SCAN": {"on_each_member's_sign": {"agree": 7, "disagree": 0}, "on_each_pair's_order": {"agree": 18, "disagree": 0, "too_close_to_tell": 3}, "mean_difference": 0.00429, "mean_absolute_difference_as_percent_of_the_mean_size": 2.1, "mean_absolute_difference_in_changes_between_members_as_percent_of_their_mean_size": 6.0}, "RPBE against r²SCAN": {"on_each_member's_sign": {"agree": 7, "disagree": 0}, "on_each_pair's_order": {"agree": 18, "disagree": 0, "too_close_to_tell": 3}, "mean_difference": -0.707, "mean_absolute_difference_as_percent_of_the_mean_size": 14.3, "mean_absolute_difference_in_changes_between_members_as_percent_of_their_mean_size": 12.6}, "HSE06 against r²SCAN": {"on_each_member's_sign": {"agree": 7, "disagree": 0}, "on_each_pair's_order": {"agree": 18, "disagree": 0, "too_close_to_tell": 3}, "mean_difference": 0.00857, "mean_absolute_difference_as_percent_of_the_mean_size": 1.4, "mean_absolute_difference_in_changes_between_members_as_percent_of_their_mean_size": 4.8}}}]}